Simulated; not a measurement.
{"formula": "CsFeCl4", "space_group": "Pnma", "property": "electric field gradients and quadrupole couplings", "method": {"name": "r²SCAN+U+rVV10 (U = 2.5 eV on Fe)", "program": "dft", "known_error": "In our tests on 74 crystals, none a known magnet or with a U, 83 quadrupole couplings lay typically 10% from the measured ones, but small ones can be far off, and in four salts with nearly degenerate d orbitals Fe's Mössbauer splittings were mostly 1.6 to 3 times too large."}, "notes": ["The gradients are for atoms at rest. Vzz is the tensor's principal value of largest size. A coupling is the size of eQVzz/h, for the isotope's tabulated quadrupole moment Q (Stone, IAEA, INDC(NDS)-0833, 2021). A site's number counts its element's sites in the structure's order.", "The gradients are those of the magnetic state, whose order, uneven filling of the orbitals or slight distortion can give a site a gradient or an asymmetry that the structure's symmetry forbids. Where it makes a site's atoms differ, the largest is given. An NQR line leaves out the hyperfine field of that order, which would split it.", "The remaining notes are on the crystal's structure and ground state.", "In our tests on five chlorides and bromides, the gap in r²SCAN with a U was up to 1.5 eV too narrow.", "r²SCAN+U+rVV10 can choose the wrong magnetic order, or give one to a crystal that really has none."], "structure": {"cell": {"a": 11.643, "b": 7.02, "c": 9.254}, "sites": [["Cs", "4c", 0.1796, 0.25, 0.173], ["Fe", "4c", 0.0726, 0.25, 0.6926], ["Cl", "4c", 0.2281, 0.25, 0.5567], ["Cl", "4c", 0.4111, 0.25, 0.9311], ["Cl", "8d", 0.0824, -0.0013, 0.8353]], "relaxed_in": "r²SCAN+U+rVV10 (U = 2.5 eV on Fe)", "starting_structure": "a measured one from the Crystallography Open Database"}, "values": {"sites": {"Cs": {"Vzz_1e21_V_per_m2": -3.72, "asymmetry": 0.08, "isotope": "133Cs", "quadrupole_coupling_size_MHz": 0.309, "highest_NQR_line_MHz": 0.066}, "Fe": {"Vzz_1e21_V_per_m2": -1.05, "asymmetry": 0.37}, "Cl1": {"Vzz_1e21_V_per_m2": 9.31, "asymmetry": 0.01, "Vzz_axis": "towards a neighbouring Fe", "isotope": "35Cl", "quadrupole_coupling_size_MHz": 18.4, "highest_NQR_line_MHz": 9.19}, "Cl2": {"Vzz_1e21_V_per_m2": 9.68, "asymmetry": 0.01, "Vzz_axis": "towards a neighbouring Fe", "isotope": "35Cl", "quadrupole_coupling_size_MHz": 19.1, "highest_NQR_line_MHz": 9.56}, "Cl3": {"Vzz_1e21_V_per_m2": 9.29, "asymmetry": 0.05, "Vzz_axis": "towards a neighbouring Fe", "isotope": "35Cl", "quadrupole_coupling_size_MHz": 18.3, "highest_NQR_line_MHz": 9.18}}}, "ground_state": {"method": "r²SCAN+U+rVV10", "program": "dft", "energy_above_hull_meV_per_atom": 9, "magnetic_order": "antiferromagnetic"}, "notes_on_the_results": {"notes": ["By Löwdin's projections, Cl1's p orbital along the axis of Vzz holds 1.74 electrons, and the two across it 1.88 each on average; Cl2's p orbital along the axis of Vzz holds 1.73 electrons, and the two across it 1.90 each on average; Cl3's p orbital along the axis of Vzz holds 1.74 electrons, and the two across it 1.87 each on average. These counts move charge from anions to cations, so they compare only between sites with like neighbours, and to about 0.03 electron. In our tests an imbalance of under 0.2 electron followed the gradient poorly."]}, "run_times": {"this_property": ["r²SCAN+U+rVV10 single point with electric field gradients (24 atoms, 48 k-points, spin-polarised): 88 s on 16 vCPUs (AMD EPYC).", "r²SCAN+U+rVV10 single point (24 atoms, 48 k-points, spin-polarised): 99 s on 16 vCPUs (AMD EPYC).", "Together these used 50 vCPU-minutes."]}}